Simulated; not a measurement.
{"formula": "Sr3SnAt2", "space_group": "Immm", "property": "relaxed structure and formation energy", "method": {"name": "r²SCAN+rVV10", "program": "our DFT code", "known_error": "On compounds with a large volume per atom in our tests, it missed measured formation enthalpies by 0.06 eV per atom and volumes by 1.7% on average."}, "notes": ["A learned potential took the relaxation's first steps, and DFT finished it. No distortion of lower symmetry was looked for, except any that an order of spins or orbitals brings, so the crystal may be unstable against one.", "The values with spin–orbit coupling rest on a further run, with no atom moved. All the others leave it out. In our tests on six compounds, our DFT code and VASP differed by 0.01 eV per atom on average in the coupling's effect on the formation energy.", "The hull is built from a list of measured and predicted phases of these elements, in the same method. Most of those were relaxed by a learned potential and then loosely by DFT, which in a few left the potential's cell as it was.", "A label such as Sr1 counts that element's sites, in the structure's order.", "Our list of phases has no other structure of this formula, so none was compared.", "Nearly all the compounds of At from which the hull is built are copies of like elements' compounds, so a missing competing phase is likelier than usual.", "Spin–orbit coupling, left out unless a result names it, is strong in At. In our r²SCAN tests it raised four astatides' formation energies by 0.2 eV per At atom, lowered KAtF₄'s by as much, and narrowed the astatides' gaps by up to 0.9 eV.", "Astatine has no stable isotope, so this crystal is radioactive."], "caution": "Some of these results are doubtful; see the notes after them.", "values": {"formation_energy_eV_per_atom": -1.213, "energy_above_hull_meV_per_atom": 7, "band_gap_eV": 0.27, "gap_is_direct": true, "least_direct_gap_eV": 0.27, "density_g_per_cm3": 5.31, "volume_Å3_per_atom": 41.75, "magnetic_order": "none", "formation_energy_with_spin_orbit_eV_per_atom": -1.137, "band_gap_with_spin_orbit_eV": 0.24, "least_direct_gap_with_spin_orbit_eV": 0.24, "dimensions_of_bonding": 3, "is_polar": false, "nearest_neighbours_Å": {"Sr–Sn": 3.23, "Sr–At": 3.42}, "neighbours": {"Sr1": "2 Sn at 3.36 Å and 4 At at 3.69 Å", "Sr2": "2 Sn at 3.23 Å and 4 At (2 at 3.42 and 2 at 3.69 Å)", "Sn": "6 Sr (4 at 3.23 and 2 at 3.36 Å) [octahedron, angles 80 to 100°]", "At": "6 Sr (2 at 3.42 and 4 at 3.69 Å) [AtSr₆ octahedron, angles 82 to 98°]"}, "lowest_mixture_of_other_formulas": [{"formula": "Sr2Sn", "space_group": "Pnma", "share_of_atoms": 0.5, "formation_energy_eV_per_atom": -0.77, "structure_is_from": "the Materials Project"}, {"formula": "SrAt2", "space_group": "P-3m1", "share_of_atoms": 0.5, "formation_energy_eV_per_atom": -1.669, "structure_is_by_analogy": true}], "energy_above_that_mixture_meV_per_atom": 7}, "structure": {"cell": {"a": 4.933, "b": 6.713, "c": 15.129}, "sites": [["Sr", "2a", 0, 0, 0], ["Sr", "4i", 0, 0, 0.3625], ["Sn", "2d", 0.5, 0, 0.5], ["At", "4j", 0.5, 0, 0.1814]], "relaxed_in": "r²SCAN+rVV10", "before_relaxation": {"source": "a guess, made by putting other elements into another crystal's structure, with its cell estimated from like compounds, by learned potentials and a fit to DFT's volumes", "space_group": "Immm", "cell": {"a": 4.998, "b": 6.744, "c": 15.181}, "sites": [["Sr", "2a", 0, 0, 0], ["Sr", "4i", 0, 0, 0.3668], ["Sn", "2d", 0.5, 0, 0.5], ["At", "4j", 0.5, 0, 0.1806]]}}, "notes_on_the_results": {"notes": ["With a gap as narrow as this crystal's, r²SCAN+rVV10 can put the wrong valley lowest, as it does in Ge.", "The formation energy is relative to fcc Sr (ferromagnetic in r²SCAN+rVV10, unlike the real metal; the moments lower that metal by about 8 meV per Sr atom), grey Sn and solid At₂ (a calculated form, as the solid has never been made).", "The relaxed crystal is itself among the listed phases, one built by analogy with a form of Sr₃SnI₂.", "No moments survive from a start with parallel spins.", "The band gap is direct, at Γ.", "Spin–orbit coupling changes the gap by at most a third, and on average narrows the direct gaps by under a third of the least one, so the bands are taken not to be inverted by it.", "In r²SCAN+rVV10, a gap as narrow as this crystal's is often half the real one, or less."]}, "run_times": {"relaxation_and_ground_state": ["The learned potential PET-MAD, first guess at the structure, which DFT may not use (6 atoms): 14 s on 4 vCPUs (AMD EPYC).", "Our DFT code, r²SCAN+rVV10 single point, 4 runs (6 atoms, 48 k-points): from 14 s (light settings) to 60 s (spin-polarised) on 4 vCPUs (Intel Xeon), summing to 2.0 min.", "Our DFT code, r²SCAN+rVV10 relaxation (6 atoms, 72 k-points, 14 steps): 4.8 min on 4 vCPUs (Intel Xeon).", "Our DFT code, r²SCAN+rVV10 relaxation (6 atoms, 160 k-points, 8 steps): 78 s on 16 vCPUs (Intel Xeon).", "Our DFT code, r²SCAN+rVV10 single point with band energies (6 atoms, 96 k-points, bands at 108 k-points): 16 s on 16 vCPUs (Intel Xeon).", "Our DFT code, r²SCAN+rVV10 single point with band energies (6 atoms, 96 k-points, bands at 9 k-points): 31 s on 4 vCPUs (Intel Xeon).", "Our DFT code, r²SCAN+rVV10+SOC single point with band energies, 2 runs (6 atoms, 48 k-points): 28 s (bands at 8 k-points) and 2.6 min (with a search for the band edges over many further k-points) on 16 vCPUs (Intel Xeon).", "Together these used 1.7 vCPU-hours."]}}